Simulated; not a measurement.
{"series": "P on B's site in different crystals, at a charge of 0, as a scatterer of heat", "what_changes": "the host, in order of its own conductivity", "about": "These values are gathered from the members' own records, and the series may have further members that aren't given here. A pair of members is compared in the methods that have both. The methods disagree on it if two put it in opposite orders, each by more than any stated margin, and it's otherwise too close to tell if one is within that margin. Signs are counted likewise. A percentage is null where the mean size is within the margin. Agreement between methods doesn't show that they're right.", "quantities": [{"quantity": "the thermal resistivity that 1e20 defects per cm³ add at 300 K, in m K/kW", "methods_and_checks": ["Each value is from VASP's force constants in that method, our T-matrix for one defect, and phono3py's Boltzmann equation, with our own sum over the three lowest branches. HSE06 and PBEsol take part of their force constants from r²SCAN, so the three aren't independent. Scattering by free carriers is left out, and for dopants that give them the measured added resistivity is typically four times r²SCAN's. For other impurities r²SCAN's is typically off by a factor of 1.6, either way. Both missed our pass mark of 1.5. Defects nearly always lower the conductivity, so the tally of signs says little here."], "members": [{"member": "cubic BN", "r²SCAN": 1.65, "HSE06": 1.49, "PBEsol": 1.74}, {"member": "BAs", "note": "It's rough in every method, for a reason that its own record gives.", "r²SCAN": 10.3, "HSE06": 10.1, "PBEsol": 9.31}], "agreement": {"all methods": {"on_each_member's_sign": {"agree": 2, "disagree": 0}, "on_each_pair's_order": {"agree": 1, "disagree": 0}}, "HSE06 against r²SCAN": {"on_each_member's_sign": {"agree": 2, "disagree": 0}, "on_each_pair's_order": {"agree": 1, "disagree": 0}, "mean_difference": -0.18, "mean_absolute_difference_as_percent_of_the_mean_size": 3.0, "mean_absolute_difference_in_changes_between_members_as_percent_of_their_mean_size": 0.5}, "PBEsol against r²SCAN": {"on_each_member's_sign": {"agree": 2, "disagree": 0}, "on_each_pair's_order": {"agree": 1, "disagree": 0}, "mean_difference": -0.45, "mean_absolute_difference_as_percent_of_the_mean_size": 9.0, "mean_absolute_difference_in_changes_between_members_as_percent_of_their_mean_size": 12.5}}}, {"quantity": "the fall in the conductivity, as a mean over directions, at 300 K with 1e20 defects per cm³, in per cent", "methods_and_checks": ["Each value is from VASP's force constants in that method, our T-matrix for one defect, and phono3py's Boltzmann equation, with our own sum over the three lowest branches. HSE06 and PBEsol take part of their force constants from r²SCAN, so the three aren't independent. Scattering by free carriers is left out, and for dopants that give them the measured added resistivity is typically four times r²SCAN's. For other impurities r²SCAN's is typically off by a factor of 1.6, either way. Both missed our pass mark of 1.5. Defects nearly always lower the conductivity, so the tally of signs says little here."], "members": [{"member": "cubic BN", "r²SCAN": 56.5, "HSE06": 56.8, "PBEsol": 59.5}, {"member": "BAs", "note": "It's rough in every method, for a reason that its own record gives.", "r²SCAN": 93.7, "HSE06": 94.3, "PBEsol": 92.1}], "agreement": {"margin": 1.0, "all methods": {"on_each_member's_sign": {"agree": 2, "disagree": 0}, "on_each_pair's_order": {"agree": 1, "disagree": 0}}, "HSE06 against r²SCAN": {"on_each_member's_sign": {"agree": 2, "disagree": 0}, "on_each_pair's_order": {"agree": 1, "disagree": 0}, "mean_difference": 0.45, "mean_absolute_difference_as_percent_of_the_mean_size": 0.6, "mean_absolute_difference_in_changes_between_members_as_percent_of_their_mean_size": 0.8}, "PBEsol against r²SCAN": {"on_each_member's_sign": {"agree": 2, "disagree": 0}, "on_each_pair's_order": {"agree": 1, "disagree": 0}, "mean_difference": 0.7, "mean_absolute_difference_as_percent_of_the_mean_size": 3.1, "mean_absolute_difference_in_changes_between_members_as_percent_of_their_mean_size": 12.4}}}, {"quantity": "the guest's mean stiffness against being moved alone, as a change in per cent from that of the atom that it replaces", "methods_and_checks": ["Each value is from VASP's force constants in that method, our T-matrix for one defect, and phono3py's Boltzmann equation, with our own sum over the three lowest branches. HSE06 and PBEsol take part of their force constants from r²SCAN, so the three aren't independent. Scattering by free carriers is left out, and for dopants that give them the measured added resistivity is typically four times r²SCAN's. For other impurities r²SCAN's is typically off by a factor of 1.6, either way. Both missed our pass mark of 1.5."], "members": [{"member": "cubic BN", "r²SCAN": 48.0, "HSE06": 46.0, "PBEsol": 39.0}, {"member": "BAs", "note": "It's rough in every method, for a reason that its own record gives.", "r²SCAN": -19.0, "HSE06": -18.0, "PBEsol": -18.0}], "agreement": {"margin": 2.0, "all methods": {"on_each_member's_sign": {"agree": 2, "disagree": 0}, "on_each_pair's_order": {"agree": 1, "disagree": 0}}, "HSE06 against r²SCAN": {"on_each_member's_sign": {"agree": 2, "disagree": 0}, "on_each_pair's_order": {"agree": 1, "disagree": 0}, "mean_difference": -0.5, "mean_absolute_difference_as_percent_of_the_mean_size": 4.5, "mean_absolute_difference_in_changes_between_members_as_percent_of_their_mean_size": 4.5}, "PBEsol against r²SCAN": {"on_each_member's_sign": {"agree": 2, "disagree": 0}, "on_each_pair's_order": {"agree": 1, "disagree": 0}, "mean_difference": -4.0, "mean_absolute_difference_as_percent_of_the_mean_size": 14.9, "mean_absolute_difference_in_changes_between_members_as_percent_of_their_mean_size": 14.9}}}]}